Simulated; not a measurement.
{"formula": "Sr2Ir4ZnSn3", "space_group": "P-4m2", "property": "relaxed structure and formation energy", "method": {"name": "r²SCAN", "program": "our DFT code", "known_error": "On alloys and other crystals with few anions or none in our tests, it missed measured formation enthalpies by 0.05 eV per atom and volumes by 1.5% on average. Its competing phases and elements may have used any of our builds. Put on one zero, their energies agreed within 0.13 meV per atom in nine of ten, but about one magnetic run in fifty ended in another state."}, "notes": ["A learned potential took the relaxation's first steps, and DFT finished it. No distortion of lower symmetry was looked for, except any that an order of spins or orbitals brings, so the crystal may be unstable against one.", "The values with spin–orbit coupling rest on a further run, with no atom moved. All the others leave it out. In our tests on six compounds, our DFT code and VASP differed by 0.01 eV per atom on average in the coupling's effect on the formation energy.", "The hull is built from a list of measured and predicted phases of these elements, in the same method. Most of those were relaxed by a learned potential and then loosely by DFT, which in a few left the potential's cell as it was.", "In our tests the cohesive energies of 22 transition metals missed by 0.4 eV per atom on average, and a compound carries its elements' errors in proportion.", "The states at the Fermi level are averaged over about 0.1 eV.", "A label such as Ir1 counts that element's sites, in the structure's order.", "The formation energy is relative to fcc Sr (ferromagnetic in r²SCAN, unlike the real metal; the moments lower that metal by about 8 meV per Sr atom), fcc Ir, hcp Zn and grey Sn.", "Our list of phases has no other structure of this formula, so none was compared.", "r²SCAN puts grey tin, the reference for Sn, about 0.1 eV per atom too far below white tin, the metal (against the real difference in Mehl et al., arXiv:2010.07168). So a metal's formation energy can be about 0.1 eV too high for each Sn atom, as our fit to measured intermetallics also finds, with a wide scatter. That changes its energy above the hull only where elemental Sn is a competing phase."], "values": {"formation_energy_eV_per_atom": -0.484, "energy_above_hull_meV_per_atom": 15, "cohesive_energy_eV_per_atom": 4.82, "band_gap_eV": 0.0, "states_at_fermi_level_per_eV_per_atom": 0.37, "unenhanced_sommerfeld_coefficient_mJ_per_K2_per_mol_of_atoms": 0.88, "density_g_per_cm3": 10.59, "volume_Å3_per_atom": 21.41, "magnetic_order": "none", "formation_energy_with_spin_orbit_eV_per_atom": -0.462, "band_gap_with_spin_orbit_eV": 0.0, "states_at_fermi_level_with_spin_orbit_per_eV_per_atom": 0.4, "dimensions_of_bonding": 3, "is_polar": false, "nearest_neighbours_Å": {"Ir–Sn": 2.62, "Ir–Zn": 2.62, "Sr–Ir": 3.39}, "neighbours": {"Sr": "8 Ir (4 at 3.39 and 4 at 3.53 Å), 6 Sn (4 at 3.40 and 2 at 3.50 Å) and 2 Zn at 3.50 Å [1 more Sn at 4.17 Å]", "Ir1 and Ir2": "4 Sn at 2.63 Å, 4 Ir at 3.13 Å and 4 Sr at 3.53 Å", "Ir3": "2 Zn at 2.62 Å, 3 Sn (2 at 2.62 and 1 at 2.64 Å) and 4 Sr at 3.39 Å", "Zn": "4 Ir at 2.62 Å, 4 Sn at 3.13 Å and 4 Sr at 3.50 Å [distorted cuboctahedron]", "Sn1": "4 Ir at 2.62 Å, 4 Zn at 3.13 Å and 4 Sr at 3.50 Å [distorted cuboctahedron]", "Sn2": "5 Ir (4 at 2.63 and 1 at 2.64 Å) and 4 Sr at 3.40 Å"}, "lowest_mixture_of_other_formulas": [{"formula": "Sr3Ir4Sn4", "space_group": "I-43m", "share_of_atoms": 0.55, "formation_energy_eV_per_atom": -0.583, "structure_is_from": "the Materials Project"}, {"formula": "SrIr2Sn2", "space_group": "P4/nmm", "share_of_atoms": 0.25, "formation_energy_eV_per_atom": -0.524, "structure_is_from": "OQMD"}, {"formula": "IrZn", "space_group": "C2/m", "share_of_atoms": 0.2, "formation_energy_eV_per_atom": -0.24, "structure_is_from": "OQMD"}], "energy_above_that_mixture_meV_per_atom": 15}, "structure": {"cell": {"a": 4.43, "c": 10.913}, "sites": [["Sr", "2g", 0, 0.5, 0.2518], ["Ir", "1a", 0, 0, 0], ["Ir", "1b", 0.5, 0.5, 0], ["Ir", "2g", 0, 0.5, 0.6281], ["Zn", "1c", 0.5, 0.5, 0.5], ["Sn", "1d", 0, 0, 0.5], ["Sn", "2g", 0, 0.5, 0.8698]], "relaxed_in": "r²SCAN", "before_relaxation": {"source": "a calculated one from the Alexandria database", "space_group": "P-4m2", "cell": {"a": 4.446, "c": 11.095}, "sites": [["Sr", "2g", 0, 0.5, 0.2526], ["Ir", "1a", 0, 0, 0], ["Ir", "1b", 0.5, 0.5, 0], ["Ir", "2g", 0, 0.5, 0.63], ["Zn", "1c", 0.5, 0.5, 0.5], ["Sn", "1d", 0, 0, 0.5], ["Sn", "2g", 0, 0.5, 0.8694]]}}, "notes_on_the_results": {"notes": ["No lower state came from starting with parallel or opposed spins."]}, "run_times": {"relaxation_and_ground_state": ["The learned potential PET-MAD, first guess at the structure, which DFT may not use (10 atoms): 13 s on 4 vCPUs (Intel Xeon).", "Our DFT code, r²SCAN single point, 9 runs: from 14 s (10 atoms, 144 k-points, light settings) to 56 s (20 atoms, 72 k-points, spin-polarised, light settings) on 4 vCPUs (AMD EPYC), summing to 4.6 min.", "Our DFT code, r²SCAN single point, 2 runs (20 atoms, 72 k-points, spin-polarised, light settings): 21 to 27 s each on 16 vCPUs (AMD EPYC).", "Our DFT code, r²SCAN relaxation (10 atoms, 196 k-points, 6 steps): 12 s on 16 vCPUs (AMD EPYC).", "Our DFT code, r²SCAN single point with band energies (10 atoms, 200 k-points, bands at 121 k-points): 16 s on 16 vCPUs (AMD EPYC).", "Our DFT code, r²SCAN single point with density of states (10 atoms, 147 k-points, 1,176-point k-mesh for the density of states): 16 s on 16 vCPUs (AMD EPYC).", "Our DFT code, r²SCAN+SOC single point with density of states (10 atoms, 147 k-points, 1,176-point k-mesh for the density of states): 40 s on 16 vCPUs (AMD EPYC).", "Together these used 54 vCPU-minutes."]}}